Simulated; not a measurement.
{"formula": "RbLiPu2Se4", "space_group": "Cmcm", "property": "refractive index and optical absorption", "method": {"name": "r²SCAN+rVV10 by independent particles, moved to HSE06's gap, without excitons, local fields, phonons or spin–orbit coupling", "program": "dft", "known_error": "We have no test on magnets, and in our tests on 54 other crystals with direct gaps over 1.2 eV, it missed the refractive index measured below the gap by 3% on average."}, "notes": ["Spin–orbit coupling, which is left out, splits a partly filled f shell, and may change the gap and this spectrum markedly.", "The onsets share the error of HSE06's gap. We have no test on such magnets, and in our tests on four magnetic dioxides of actinides HSE06 missed the measured gap by 0.3 eV on average.", "The remaining notes are on the crystal's structure and ground state.", "A partly filled 5f shell has several states in r²SCAN, and a calculation can end in one that is up to 0.1 eV per atom above the lowest, with another gap and another ranking of the magnetic orders.", "r²SCAN puts the filled 5f levels of plutonium too high and the empty ones too low, so the real gap may be much wider than r²SCAN's.", "r²SCAN+rVV10 can choose the wrong magnetic order, or give one to a crystal that really has none."], "caution": "Some of these results are doubtful; see the notes after them.", "structure": {"cell": {"a": 4.27, "b": 14.361, "c": 14.63}, "sites": [["Rb", "4c", 0, 0.1104, 0.25], ["Li", "4c", 0, 0.8364, 0.25], ["Pu", "8f", 0, 0.3682, 0.0596], ["Se", "4a", 0, 0, 0], ["Se", "4c", 0, 0.4275, 0.25], ["Se", "8f", 0, 0.2598, 0.6086]], "relaxed_in": "r²SCAN+rVV10", "starting_structure": "a calculated one from the Alexandria database"}, "values": {"refractive_index_at_long_wavelengths": 2.44, "electronic_permittivity": 5.97, "refractive_index_at_589_nm": 2.51, "refractive_index_at_589_nm_by_polarisation": {"along a": 2.56, "along b": 2.41, "along c": 2.56}, "birefringence_at_long_wavelengths": 0.142, "birefringence_at_589_nm": 0.155, "abbe_number": null, "onset_of_direct_absorption_at_1_per_μm_eV": 1.74, "onset_above_band_gap_eV": 0.0, "onset_of_direct_absorption_at_10_per_μm_eV": 1.85, "direct_absorption_at_589_nm_per_μm": 5.0, "efficiency_of_an_ideal_solar_cell_0.5_μm_thick_by_direct_absorption_percent": 27.9}, "ground_state": {"method": "r²SCAN+rVV10", "program": "dft", "energy_above_hull_meV_per_atom": 0, "magnetic_order": "antiferromagnetic", "kind_of_order_is_decided_in_this_method": false}, "notes_on_the_results": {"notes": ["Every transition is moved up by 1.05 eV, which makes the least direct gap 1.74 eV, as in HSE06. That is also its band gap.", "The transition across r²SCAN+rVV10's least direct gap is weak: its Kane energy 2|p|²/m is 0.04 eV, as a mean over polarisations (0.00 along a, 0.09 along b and 0.03 along c). That is summed over the 2 transitions within about 0.03 eV of the lowest. The first transition at that point whose mean Kane energy is 1 eV or more lies 2.31 eV higher.", "The polarisations' onsets lie close together: their spread, from where one reaches 1 per μm to where all do, is 0.06 eV.", "Up to 9 eV, the mean ε₂, smoothed by 0.1 eV, has peaks of 2.3 at 1.9 eV, 2.2 at 2.3 eV, 6.8 at 5.6 eV and 6.7 at 8.3 eV.", "Light of 589 nm lies above the direct gap, so the index there is the real part of a complex one, which we haven't tested and which can change fast with the wavelength. The mean index doesn't rise from 656 nm to 486, where it is 2.68 and 2.47, so it has no Abbe number.", "Sunlight (AM1.5G) offers 21.3 mA/cm² above the band gap of 1.74 eV, of which a film 500 nm thick on a mirror, with no reflection at its front, absorbs 21.0. With only the radiative loss of a perfect absorber with that gap, a film's efficiency would be 27.9%. That is as uncertain as the absorption near the edge.", "The shift exceeds the gap that it corrects, so the strength of the absorption near the edge is uncertain. Where that absorption is strong, the index is uncertain too, even at long wavelengths. In a magnet one shift for all transitions is crude, and those within an ion's own shell, which colour many such crystals, are missing. With Pu, spin–orbit coupling could lower the edge by anything from almost nothing to about 1.2 eV, and no value from this spectrum is corrected for that. If p, d or f levels of Pu form a band edge, spin–orbit coupling mixes them, which can brighten a weak or forbidden transition, though not one that parity forbids. r²SCAN+rVV10 misplaces the f levels of Pu, so the transitions from or to them are unreliable.", "The remaining notes are on the crystal's structure and ground state.", "The ground state's moments on plutonium are the spins alone, without the orbital moments that spin–orbit coupling brings. The real moments on plutonium, and their order, may be quite different, or they may vanish.", "The magnetic order is undecided, since the lowest states are too close to rank with confidence.", "The gap depends on the order: in r²SCAN+rVV10 and on the same k-points, another state, with a net moment of 10.0 μB per formula unit, has a gap that is 0.47 eV narrower.", "The ground state's band edges weren't searched for again with spin–orbit coupling, so its gap with that may be too wide."]}, "run_times": {"this_property": ["HSE06 single point with band energies, 2 runs (32 atoms, 10 k-points, bands at 6 k-points, spin-polarised): 44 to 84 min each on 32 vCPUs (Intel Xeon).", "PBEsol+U single point, 2 runs (32 atoms, 4 k-points, spin-polarised): 1.8 to 4.8 min each on 4 vCPUs (Intel Xeon).", "PBEsol+U search for the lowest filling of the orbitals (32 atoms, 4 k-points, spin-polarised, light settings): 5.5 min on 16 vCPUs (AMD EPYC).", "r²SCAN+rVV10 single point with independent-particle optics, 2 runs (32 atoms, 48 k-points, spin-polarised): 4.7 min (1 k-point for the optics, 145 empty bands) and 2.3 h (255 empty bands, k·p interpolation between the k-points) on 16 vCPUs (Intel Xeon).", "Together these used 108 vCPU-hours."]}}